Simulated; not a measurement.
{"formula": "Mg3NbCo8", "space_group": "P3m1", "property": "electric field gradients and quadrupole couplings", "method": {"name": "r²SCAN", "program": "dft", "known_error": "In our tests on 74 crystals, none a known magnet or with a U, 83 quadrupole couplings lay typically 10% from the measured ones, but small ones can be far off, and in four salts with nearly degenerate d orbitals Fe's Mössbauer splittings were mostly 1.6 to 3 times too large."}, "notes": ["The gradients are for atoms at rest. Vzz is the tensor's principal value of largest size. A coupling is the size of eQVzz/h, for the isotope's tabulated quadrupole moment Q (Stone, IAEA, INDC(NDS)-0833, 2021). A site's number counts its element's sites in the structure's order.", "The gradients are those of the magnetic state, whose order, uneven filling of the orbitals or slight distortion can give a site a gradient or an asymmetry that the structure's symmetry forbids. Where it makes a site's atoms differ, the largest is given. An NQR line leaves out the hyperfine field of that order, which would split it.", "The remaining notes are on the crystal's structure and ground state.", "r²SCAN puts the magnetic metals Cr, Fe and Co too low in energy beside many of their compounds, so one that has been made can seem unstable, most of all where that element is among its competing phases.", "r²SCAN can give a metal moments that are too large, or that the real one lacks, and can choose the wrong order."], "caution": "Some of these results are doubtful; see the notes after them.", "values": {"sites": {"Mg1": {"Vzz_1e21_V_per_m2": 0.5, "asymmetry": 0.0, "isotope": "25Mg", "quadrupole_coupling_size_MHz": 2.43, "highest_NQR_line_MHz": 0.728}, "Mg2": {"Vzz_1e21_V_per_m2": 0.04}, "Mg3": {"Vzz_1e21_V_per_m2": -0.52, "asymmetry": 0.0, "isotope": "25Mg", "quadrupole_coupling_size_MHz": 2.52, "highest_NQR_line_MHz": 0.757}, "Nb": {"Vzz_1e21_V_per_m2": -1.66, "asymmetry": 0.0, "Vzz_axis": "along c (towards a neighbouring Mg)", "isotope": "93Nb", "quadrupole_coupling_size_MHz": 12.8, "highest_NQR_line_MHz": 2.14}, "Co1": {"Vzz_1e21_V_per_m2": -0.36, "asymmetry": 0.0, "isotope": "59Co", "quadrupole_coupling_size_MHz": 3.65, "highest_NQR_line_MHz": 0.782}, "Co2": {"Vzz_1e21_V_per_m2": -3.46, "asymmetry": 0.0, "isotope": "59Co", "quadrupole_coupling_size_MHz": 35.1, "highest_NQR_line_MHz": 7.53}, "Co3": {"Vzz_1e21_V_per_m2": 3.37, "asymmetry": 0.96, "isotope": "59Co", "quadrupole_coupling_size_MHz": 34.2, "highest_NQR_line_MHz": 6.6}, "Co4": {"Vzz_1e21_V_per_m2": -2.05, "asymmetry": 0.62, "isotope": "59Co", "quadrupole_coupling_size_MHz": 20.8, "highest_NQR_line_MHz": 4.29}}}, "structure": {"cell": {"a": 4.805, "c": 7.821}, "sites": [["Mg", "1a", 0, 0, 0], ["Mg", "1a", 0, 0, 0.3738], ["Mg", "1b", "1/3", "2/3", 0.4903], ["Nb", "1b", "1/3", "2/3", 0.8666], ["Co", "1c", "2/3", "1/3", 0.4368], ["Co", "1c", "2/3", "1/3", 0.9321], ["Co", "3d", 0.4977, 0.5023, 0.1804], ["Co", "3d", 0.8368, 0.1632, 0.6863]], "relaxed_in": "r²SCAN", "starting_structure": "a calculated one from the Alexandria database"}, "ground_state": {"method": "r²SCAN", "program": "dft", "energy_above_hull_meV_per_atom": 15, "magnetic_order": "ferromagnetic"}, "notes_on_the_results": {"notes": ["By Löwdin's projections, Nb's d orbitals hold 4.68 electrons, and dxy + dx²−y² − (dxz + dyz)/2 − dz² is −0.04, with z along the axis of Vzz. These counts move charge from anions to cations, so they compare only between sites with like neighbours, and to about 0.03 electron. A positive imbalance makes Vzz more positive, but uneven p orbitals, which aren't counted, often outweigh it.", "At Mg1, Mg2, Mg3, Co1, Co2, Co3 and Co4, a coarser mesh of k-points may change the gradient by up to a quarter, or by 0.04 × 10²¹ V/m² where it is small.", "At Mg2 the asymmetry comes out as 0.00, and 25Mg's coupling and highest NQR line as 0.186 and 0.056 MHz. Only Vzz is given as a value, and it shows only that the gradient is near zero, since in a metal so small a one may be mostly the k-mesh's noise.", "Where the asymmetry is near 1, Vzz's sign and axis say little."]}, "run_times": {"this_property": ["r²SCAN single point with electric field gradients, 2 runs (12 atoms, spin-polarised): 59 s (700 k-points) and 1.8 min (1,352 k-points) on 16 vCPUs (AMD EPYC).", "r²SCAN single point (12 atoms, 800 k-points, spin-polarised): 79 s on 16 vCPUs (AMD EPYC).", "Together these used 66 vCPU-minutes."]}}